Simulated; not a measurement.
{"formula": "SrLa2Au3", "space_group": "P4/mmm", "property": "plasma frequency and Fermi velocity", "method": {"name": "r²SCAN", "program": "The DFT code and BoltzTraP2 26.3.1", "known_error": "In our tests on 28 metals, its plasma frequencies missed the measured ones by 13% in the median and were mostly too high, most of all in the magnets Fe and FeSn, at 1.7 and 2.6 times the measured."}, "notes": ["BoltzTraP2 interpolated the bands from 126 irreducible k-points. The sums over the Fermi surface are at 300 K, without spin–orbit coupling. The plasma frequency is Drude's, unscreened. All electrons are taken to have one mean free path λ, which isn't calculated. Correlations that make electrons heavier are left out."], "structure": {"cell": {"a": 3.793, "c": 11.397}, "sites": [["Sr", "1a", 0, 0, 0], ["La", "2g", 0, 0, 0.3331], ["Au", "1d", 0.5, 0.5, 0.5], ["Au", "2h", 0.5, 0.5, 0.1843]], "relaxed_in": "r²SCAN", "starting_structure": "a calculated one from the Alexandria database"}, "values": {"plasma_frequency_eV": 4.53, "rms_fermi_velocity_1e5_m_per_s": 5.38, "resistivity_times_mean_free_path_1e-16_ohm_m2": 14.0, "lowest_plasma_frequency_eV": 3.79, "highest_plasma_frequency_eV": 4.86, "resistivity_times_mean_free_path_along_best_axis_1e-16_ohm_m2": 11.8, "resistivity_times_mean_free_path_along_worst_axis_1e-16_ohm_m2": 22.5}, "ground_state": {"method": "r²SCAN", "program": "dft", "energy_above_hull_meV_per_atom": 46, "magnetic_order": "none"}, "notes_on_the_results": {"notes": ["The plasma frequency is 4.86 eV in the ab plane and 3.79 along c, with a root mean square of 4.53. On their own k-mesh, these sums have 0.74 states per eV and atom at the Fermi level.", "The resistivity times λ is 11.8 × 10⁻¹⁶ Ω m² in the ab plane and 22.5 along c, with a harmonic mean of 14.0."]}, "run_times": {"this_property": ["r²SCAN single point with band energies, 2 runs (6 atoms, 288 k-points): 15 s (bands at 56 k-points) and 21 s (bands at 126 k-points) on 4 vCPUs (AMD EPYC).", "r²SCAN single point with band energies (6 atoms, 288 k-points, bands at 320 k-points): 14 s on 16 vCPUs (AMD EPYC).", "BoltzTraP2, band interpolation and Boltzmann transport, 2 runs (6 atoms, 7 bands): 7 s (56 irreducible k-points) and 7 s (126 irreducible k-points) on 4 vCPUs (AMD EPYC).", "Together these used 7.1 vCPU-minutes."]}}